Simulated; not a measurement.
{"formula": "MnCo2", "space_group": "I4/mmm", "property": "plasma frequency and Fermi velocity", "method": {"name": "r²SCAN", "program": "The DFT code and BoltzTraP2 26.3.1", "known_error": "In our tests on 28 metals, its plasma frequencies missed the measured ones by 13% in the median and were mostly too high, most of all in the magnets Fe and FeSn, at 1.7 and 2.6 times the measured."}, "notes": ["BoltzTraP2 interpolated the bands from 525 irreducible k-points. The sums over the Fermi surface are at 300 K, without spin–orbit coupling. The plasma frequency is Drude's, unscreened. All electrons are taken to have one mean free path λ, which isn't calculated. Correlations that make electrons heavier are left out.", "These are the figures of the magnetic order that is given, and can change much with that order.", "The remaining notes are on the crystal's structure and ground state.", "r²SCAN puts the magnetic metals Cr, Fe and Co too low in energy beside many of their compounds, so one that has been made can seem unstable, most of all where that element is among its competing phases.", "r²SCAN can give a metal moments that are too large, or that the real one lacks, and can choose the wrong order.", "r²SCAN's large moments on Mn made several metals' volumes over 5% too large in our tests."], "caution": "The crystal's structure or ground state is in some doubt; see the notes after the results.", "structure": {"cell": {"a": 2.853, "c": 8.674}, "sites": [["Mn", "2a", 0, 0, 0], ["Co", "4e", 0, 0, 0.3243]], "relaxed_in": "r²SCAN", "starting_structure": "a calculated one from the Alexandria database"}, "values": {"plasma_frequency_eV": 5.35, "rms_fermi_velocity_1e5_m_per_s": 6.2, "resistivity_times_mean_free_path_1e-16_ohm_m2": 12.9, "lowest_plasma_frequency_eV": 5.16, "highest_plasma_frequency_eV": 5.72, "resistivity_times_mean_free_path_along_best_axis_1e-16_ohm_m2": 12.4, "resistivity_times_mean_free_path_along_worst_axis_1e-16_ohm_m2": 13.1, "spin_polarisation_of_current_percent": 77}, "ground_state": {"method": "r²SCAN", "program": "dft", "energy_above_hull_meV_per_atom": 13, "magnetic_order": "ferromagnetic"}, "notes_on_the_results": {"notes": ["The plasma frequency is 5.16 eV in the ab plane and 5.72 along c, with a root mean square of 5.35.", "The resistivity times λ is 13.1 × 10⁻¹⁶ Ω m² in the ab plane and 12.4 along c, with a harmonic mean of 12.9.", "The mean plasma frequency is 5.03 eV for the majority spin and 1.82 eV for the minority spin, which add in squares. In these sums the two spins have 0.13 and 0.21 states per eV and atom, with root-mean-square velocities of 9.43 and 2.69 × 10⁵ m/s. With one relaxation time, the current's spin polarisation is 77%, in favour of the majority spin.", "The remaining notes are on the crystal's structure and ground state.", "The crystal's relaxation moved far from the starting structure.", "The crystal lies 13 meV per atom above another structure of this formula, one from our own calculations in space group Cmmm."]}, "run_times": {"this_property": ["r²SCAN single point with band energies, 2 runs (3 atoms, 6,561 k-points, spin-polarised): 40 s (bands at 320 k-points) and 45 s (bands at 187 k-points) on 4 vCPUs (Intel Xeon).", "r²SCAN single point with band energies (3 atoms, 6,561 k-points, bands at 525 k-points, spin-polarised): 13 s on 16 vCPUs (Intel Xeon).", "BoltzTraP2, band interpolation and Boltzmann transport, 2 runs (3 atoms): 21 s (8 bands, 187 irreducible k-points) and 21 s (7 bands, 525 irreducible k-points) on 4 vCPUs (AMD EPYC).", "Together these used 12 vCPU-minutes."]}}